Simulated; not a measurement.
{"formula": "BaAl4O7", "space_group": "Pnma", "property": "spontaneous polarisation and its reversal", "method": {"name": "the symmetry of the structure as r²SCAN relaxed it, within 0.03 Å", "program": "dft", "known_error": "A shallow polar well can be lost in this method, as that of SbSI, a real ferroelectric, was in our tests."}, "notes": ["The remaining notes are on the crystal's structure and ground state.", "The gap in r²SCAN is typically 20 to 30% too narrow, by our tests."], "caution": "The crystal's structure or ground state is in some doubt; see the notes after the results.", "values": {"spontaneous_polarisation_μC_per_cm2": 0}, "structure": {"cell": {"a": 10.263, "b": 12.891, "c": 4.898}, "sites": [["Ba", "4c", 0.1663, 0.25, 0.2266], ["Al", "8d", 0.0922, 0.6319, 0.2937], ["Al", "8d", 0.1569, 0.0016, 0.7997], ["O", "4c", 0.3384, 0.25, 0.7082], ["O", "8d", 0.0693, 0.1162, 0.8025], ["O", "8d", 0.1097, 0.6134, 0.6454], ["O", "8d", 0.1899, 0.5312, 0.1453]], "relaxed_in": "r²SCAN", "starting_structure": "a calculated one from the Materials Project"}, "ground_state": {"method": "r²SCAN", "program": "dft", "energy_above_hull_meV_per_atom": 40, "magnetic_order": "none"}, "notes_on_the_results": {"notes": ["The polar starting structure relaxes into one that isn't polar, and so has nothing to reverse.", "The remaining notes are on the crystal's structure and ground state.", "The crystal's relaxation began in space group Pmc2_1 with 48 atoms in the primitive cell, and ended within 0.03 Å of the higher symmetry of space group Pnma.", "Another structure of this formula, one built by analogy with a form of SrAl₄O₇, in space group C2/c, lies 23 meV per atom below the crystal."]}}